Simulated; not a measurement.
{"formula": "CaAg2HfF8", "space_group": "Pmmm", "property": "band gap", "method": {"name": "HSE06, without phonons or spin–orbit coupling, but for the values that name the coupling", "program": "our DFT code"}, "notes": ["The change that spin–orbit coupling makes to the gap is from HSE06 made self-consistent with it.", "Coordinates of k are in the reciprocal axes of the conventional cell."], "structure": {"cell": {"a": 3.716, "b": 5.876, "c": 7.596}, "sites": [["Ag", "2q", 0, 0, 0.2355], ["Ca", "1f", 0.5, 0.5, 0], ["Hf", "1h", 0.5, 0.5, 0.5], ["F", "2m", 0, 0.2725, 0], ["F", "2n", 0, 0.3044, 0.5], ["F", "4v", 0.5, 0.2898, 0.2826]], "relaxed_in": "r²SCAN", "starting_structure": "a calculated one from the Alexandria database"}, "values": {"band_gap_eV": 4.52, "gap_type": "indirect", "valence_top_at": "zone-boundary point k = (0.5, 0, 0.5)", "conduction_bottom_at": "Γ", "least_direct_gap_eV": 4.59, "least_direct_gap_at": "Γ", "band_gap_with_spin_orbit_eV": 4.44, "least_direct_gap_with_spin_orbit_eV": 4.5}, "ground_state": {"method": "r²SCAN", "program": "our DFT code", "energy_above_hull_meV_per_atom": 66, "band_gap_eV": 2.96, "band_gap_with_spin_orbit_eV": 2.88, "magnetic_order": "none"}, "repeats": [{"of": "relaxation and ground state", "report": ["VASP relaxed CaAg₂HfF₈ again in r²SCAN, from our DFT code's structure but with its own starting spins, with VASP's own PAW files and energies of the elements. Our DFT code's values are in brackets.", "It has space group Pmmm, with a = 3.708 Å (3.716 Å), b = 5.879 Å (5.876 Å), c = 7.594 Å (7.596 Å), and no atom shifted by more than 0.004 Å within the cell.", "Formation energy: −3.128 eV per atom (−3.106).", "Volume: 13.79 Å³ per atom (13.82).", "Gap in HSE06: 4.51 eV (4.52).", "Gap in r²SCAN: 2.96 eV (2.96).", "For the gap, VASP ran HSE06 on a coarse k-mesh. Its gap is corrected by the change in our DFT code's from that mesh to the ground state's, which is under 0.01 eV."], "run_times": {"this_calculation": ["The learned potential PET-OMat, finite-difference Hessian to precondition DFT's relaxation (12 atoms): 10 s on 4 vCPUs (AMD EPYC).", "Our DFT code, HSE06 single point with band energies (12 atoms, 16 k-points, bands at 2 k-points): 8 s on 16 vCPUs (AMD EPYC)."]}}], "notes_on_the_results": {"on_the_method": {"known_error": "In our tests on ten ionic halides to which it gave 4 to 6 eV, HSE06 was 1.1 to 2.6 eV narrower than the measured band gap."}}, "run_times": {"this_property": ["Our DFT code, HSE06 single point with band energies, 2 runs (12 atoms): 11 s (45 k-points, bands at 1 k-point) and 19 s (72 k-points, bands at 4 k-points) on 16 vCPUs (AMD EPYC).", "Our DFT code, HSE06+SOC single point with band energies (12 atoms, 45 k-points, bands at 1 k-point): 60 s on 16 vCPUs (AMD EPYC).", "Together these used 24 vCPU-minutes."]}}